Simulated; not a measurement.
{"material": "amorphous Tm₀.₈Si₀.₂O₁.₃₇N₀.₁₅ on 4H-SiC", "family": "amorphous insulators on GaN and silicon carbide", "design": {"channel": "4H-SiC", "host": "Tm", "guest": "Si", "share": 0.2, "nitrogen": 0.1}, "what": "one cell of amorphous Tm₀.₈Si₀.₂O₁.₃₇N₀.₁₅", "formula": "Tm32N6O55Si8", "method": "Quenched from the melt with the learned potential PET-MAD, which also gave the vibrations, and relaxed with its cell in r²SCAN (our DFT code). The gap with vibrations is from one snapshot, so its difference from the gap at rest is noisy. A gap is at Γ. It passes over one filled level for every 20 anions, and up to as many empty ones that are spread over fewer than ten atoms. The optical permittivity is from r²SCAN in VASP.", "check_against_measurements": {"summary": "Barriers for holes were compared with 18 photoemission values from three groups, mostly of simple oxides on GaN. A change of insulator within one group's values was 0.63 eV off, against 1.03 eV for predicting no change, but among the metal oxides alone it was hardly better than predicting no change. Barriers for electrons failed the same check (1.6 eV off, no better than no change), and oxynitrides, the interface's own dipole and the other properties are unchecked.", "properties": {"barrier for holes": {"bar": "missed, with an error in a change of 0.63 eV, where 0.5 was allowed and predicting no change gives 1.03", "least_change_taken_as_resolved": "0.65 eV"}}, "failed": {"barrier for electrons": "an error in a change of 1.63 eV, against a bar of 0.50 and 1.60 for predicting no change"}}, "known_limit": "Against 12 measured cases on GaN and SiC, ten of this method's conduction edges were within about 0.8 eV, as often high as low. MgO's was about 3 eV too low, and that of an oxide of Al and Ti 1.5 eV too high. So a change in the barrier for electrons between insulators was no better than predicting none. Where our DFT code holds a lanthanide's 4f shell in the core, it uses pslibrary's PAW files with an added f projector. That projector was set by agreement with VASP, so a repeat in VASP isn't wholly independent.", "caveats": ["The learned potential treated Tm as Lu. DFT has Tm with its 4f shell in the core, so the edges leave out any 4f levels.", "By our own rule, a cell is partly crystallised if its cations' strongest Bragg peak is over half a perfect crystal's. Glassy ones have 0.15 to 0.4 of it, and some lie between.", "The hybrid's gaps of these glasses can miss those of real films by about 2 eV either way. Silica's is 9.9 eV against a measured 8.9 (Afanas'ev and Stesmans, 2000), and MgO's barriers on GaN are 2.3 eV for holes and 0.1 for electrons, against a measured 1.2 and 2.8 (Supardan and colleagues, 2019)."], "quench_ps": 14.4, "partly_crystallised": false, "density_g_cm3": 7.797, "optical_permittivity_zz": 3.617, "gap_ev": {"r2scan": 3.313, "hse06": 4.176, "dielectric_dependent_pbe0": 5.12, "dielectric_dependent_pbe0_with_vibrations": 5.014}, "cations": {"Si": {"anions_around": 4.0, "median_bond_angstrom": 1.642}, "Tm": {"anions_around": 6.125, "median_bond_angstrom": 2.251}}, "largest_force_left_ev_angstrom": 0.08, "structure_from_learned_potential": {"lattice_angstrom": [[11.245, 0.0, 0.0], [0.0, 11.245, 0.0], [0.0, 0.0, 11.245]], "sites_fractional": [["O", 0.7031, 0.9971, 0.4032], ["Tm", 0.8492, 0.7911, 0.7394], ["Tm", 0.3765, 0.237, 0.5695], ["Tm", 0.054, 0.9714, 0.987], ["O", 0.4701, 0.9372, 0.3346], ["O", 0.0135, 0.1065, 0.6797], ["O", 0.5969, 0.2048, 0.2206], ["Tm", 0.8033, 0.7936, 0.0128], ["Si", 0.7094, 0.3713, 0.9739], ["Tm", 0.193, 0.8295, 0.7142], ["O", 0.3981, 0.1375, 0.9405], ["O", 0.0394, 0.6222, 0.4013], ["Tm", 0.3241, 0.9378, 0.452], ["Tm", 0.5509, 0.1794, 0.8242], ["O", 0.6585, 0.7125, 0.1024], ["O", 0.5885, 0.287, 0.986], ["O", 0.9821, 0.0451, 0.4652], ["O", 0.7583, 0.4254, 0.0991], ["Tm", 0.6804, 0.6253, 0.519], ["N", 0.1924, 0.9647, 0.8428], ["Tm", 0.1698, 0.0856, 0.2283], ["Si", 0.0362, 0.9913, 0.5871], ["O", 0.6424, 0.2447, 0.4839], ["O", 0.6774, 0.4718, 0.8736], ["O", 0.203, 0.2717, 0.6365], ["Tm", 0.9158, 0.4841, 0.5074], ["O", 0.9085, 0.69, 0.1415], ["Tm", 0.5734, 0.8497, 0.1995], ["O", 0.0132, 0.9575, 0.1881], ["Tm", 0.5863, 0.3897, 0.3675], ["N", 0.0401, 0.4562, 0.9648], ["O", 0.5575, 0.5302, 0.2448], ["Tm", 0.5559, 0.4736, 0.7243], ["O", 0.181, 0.1716, 0.3953], ["O", 0.3743, 0.7706, 0.8326], ["O", 0.3841, 0.7693, 0.1701], ["O", 0.726, 0.4108, 0.6395], ["Tm", 0.7225, 0.1396, 0.0926], ["O", 0.1744, 0.6566, 0.8245], ["O", 0.358, 0.7976, 0.5784], ["N", 0.8979, 0.9279, 0.8924], ["Tm", 0.2165, 0.3985, 0.0165], ["Tm", 0.5261, 0.8346, 0.6767], ["O", 0.5536, 0.6562, 0.66], ["Tm", 0.0389, 0.64, 0.9849], ["O", 0.8694, 0.2864, 0.5131], ["Si", 0.1567, 0.5403, 0.4268], ["O", 0.4793, 0.3033, 0.7085], ["O", 0.6689, 0.8274, 0.8365], ["Si", 0.7338, 0.8605, 0.4352], ["O", 0.1516, 0.7338, 0.1303], ["N", 0.8844, 0.6668, 0.8789], ["Tm", 0.2589, 0.3283, 0.3069], ["O", 0.9948, 0.4221, 0.6748], ["O", 0.7057, 0.832, 0.5768], ["O", 0.8389, 0.6182, 0.6268], ["O", 0.7298, 0.1775, 0.6921], ["O", 0.0955, 0.4045, 0.4227], ["O", 0.3624, 0.545, 0.7481], ["Tm", 0.0537, 0.234, 0.5201], ["O", 0.3481, 0.1378, 0.2341], ["O", 0.2073, 0.8727, 0.3084], ["O", 0.5365, 0.9209, 0.0195], ["O", 0.8689, 0.8403, 0.3852], ["O", 0.6563, 0.7546, 0.3681], ["Tm", 0.3925, 0.5754, 0.1826], ["Tm", 0.8649, 0.1157, 0.8218], ["Tm", 0.356, 0.952, 0.9386], ["Tm", 0.4435, 0.2258, 0.1055], ["O", 0.3252, 0.5723, 0.9844], ["Si", 0.2528, 0.8267, 0.1769], ["Tm", 0.172, 0.1549, 0.7993], ["O", 0.1425, 0.2671, 0.1485], ["Si", 0.7419, 0.274, 0.5843], ["O", 0.3587, 0.3873, 0.1484], ["Tm", 0.5406, 0.1055, 0.3775], ["O", 0.5283, 0.4958, 0.5137], ["O", 0.8777, 0.1798, 0.1862], ["Si", 0.6095, 0.9415, 0.8985], ["Tm", 0.9627, 0.2968, 0.0559], ["O", 0.7392, 0.9598, 0.1579], ["Tm", 0.1692, 0.4483, 0.7318], ["N", 0.8151, 0.2736, 0.9293], ["O", 0.6876, 0.0616, 0.9121], ["O", 0.5091, 0.984, 0.7983], ["O", 0.2393, 0.3219, 0.8578], ["O", 0.0354, 0.1523, 0.9354], ["O", 0.4339, 0.0655, 0.5417], ["Tm", 0.3777, 0.6084, 0.5396], ["O", 0.7623, 0.5069, 0.3891], ["O", 0.0016, 0.8634, 0.6438], ["O", 0.2434, 0.9469, 0.0937], ["Tm", 0.739, 0.5814, 0.2042], ["Tm", 0.8635, 0.4931, 0.7968], ["Si", 0.3188, 0.6371, 0.8551], ["N", 0.2855, 0.5477, 0.3506], ["O", 0.1804, 0.976, 0.5785], ["Tm", 0.8717, 0.0273, 0.2985], ["O", 0.4214, 0.2966, 0.4012], ["O", 0.1952, 0.5606, 0.569], ["Tm", 0.0141, 0.7716, 0.2766]]}, "structure_after_r2scan": {"lattice_angstrom": [[11.331, -0.184, 0.239], [-0.184, 11.57, -0.235], [0.239, -0.235, 10.724]], "sites_fractional": [["O", 0.6913, 0.9914, 0.4], ["Tm", 0.8658, 0.8015, 0.7262], ["Tm", 0.3303, 0.1989, 0.5606], ["Tm", 0.0568, 0.9801, 0.9833], ["O", 0.447, 0.9741, 0.3082], ["O", 0.0037, 0.0969, 0.6508], ["O", 0.5655, 0.1957, 0.2002], ["Tm", 0.8058, 0.804, 0.0145], ["Si", 0.6916, 0.3559, 0.9603], ["Tm", 0.1939, 0.8122, 0.7096], ["O", 0.3891, 0.114, 0.903], ["O", 0.0519, 0.6262, 0.4016], ["Tm", 0.3548, 0.9121, 0.4647], ["Tm", 0.5478, 0.1486, 0.7681], ["O", 0.6538, 0.7209, 0.118], ["O", 0.5761, 0.2659, 0.9418], ["O", 0.0119, 0.0016, 0.4245], ["O", 0.6837, 0.4133, 0.1039], ["Tm", 0.6656, 0.5885, 0.4889], ["N", 0.198, 0.9559, 0.8384], ["Tm", 0.1691, 0.0409, 0.2801], ["Si", 0.0594, 0.9891, 0.5645], ["O", 0.6574, 0.2645, 0.4375], ["O", 0.6751, 0.4579, 0.8613], ["O", 0.1908, 0.2839, 0.6872], ["Tm", 0.9236, 0.4953, 0.4853], ["O", 0.9063, 0.6924, 0.1422], ["Tm", 0.5725, 0.8688, 0.2007], ["O", 0.0135, 0.9443, 0.1854], ["Tm", 0.5492, 0.3697, 0.3193], ["N", 0.0616, 0.4626, 0.9425], ["O", 0.577, 0.5597, 0.2975], ["Tm", 0.5401, 0.4425, 0.7139], ["O", 0.1748, 0.1887, 0.4277], ["O", 0.4021, 0.7602, 0.843], ["O", 0.3909, 0.7678, 0.1917], ["O", 0.7235, 0.4222, 0.609], ["Tm", 0.7124, 0.1425, 0.0813], ["O", 0.1927, 0.6654, 0.8454], ["O", 0.3682, 0.7822, 0.5952], ["N", 0.9029, 0.9391, 0.8847], ["Tm", 0.2188, 0.4447, 0.0529], ["Tm", 0.5485, 0.8018, 0.6791], ["O", 0.5629, 0.6265, 0.6626], ["Tm", 0.0378, 0.6429, 0.9876], ["O", 0.8777, 0.2941, 0.4879], ["Si", 0.1668, 0.5553, 0.4396], ["O", 0.4512, 0.2781, 0.6922], ["O", 0.6791, 0.822, 0.8543], ["Si", 0.7193, 0.8682, 0.4614], ["O", 0.1547, 0.7155, 0.1462], ["N", 0.8934, 0.6765, 0.8722], ["Tm", 0.2428, 0.3252, 0.3087], ["O", 0.9862, 0.428, 0.6695], ["O", 0.7321, 0.8788, 0.6117], ["O", 0.8348, 0.6258, 0.61], ["O", 0.7244, 0.1968, 0.6643], ["O", 0.1115, 0.42, 0.447], ["O", 0.3586, 0.5333, 0.7578], ["Tm", 0.0458, 0.2631, 0.5562], ["O", 0.2618, 0.1691, 0.1807], ["O", 0.2094, 0.858, 0.3306], ["O", 0.5385, 0.9414, 0.0256], ["O", 0.8336, 0.8257, 0.3769], ["O", 0.6029, 0.7786, 0.452], ["Tm", 0.4241, 0.586, 0.1998], ["Tm", 0.8716, 0.1157, 0.8126], ["Tm", 0.3586, 0.9345, 0.9345], ["Tm", 0.4129, 0.2294, 0.0676], ["O", 0.3513, 0.5853, 0.0026], ["Si", 0.2561, 0.8099, 0.1893], ["Tm", 0.2184, 0.1695, 0.8414], ["O", 0.1084, 0.3624, 0.1832], ["Si", 0.7446, 0.2885, 0.5521], ["O", 0.393, 0.3959, 0.1782], ["Tm", 0.5471, 0.1144, 0.3851], ["O", 0.512, 0.4641, 0.509], ["O", 0.8731, 0.1713, 0.1783], ["Si", 0.6162, 0.9412, 0.895], ["Tm", 0.9751, 0.2943, 0.056], ["O", 0.7415, 0.9618, 0.1443], ["Tm", 0.1505, 0.464, 0.7527], ["N", 0.8138, 0.2743, 0.9421], ["O", 0.6917, 0.0619, 0.8876], ["O", 0.5191, 0.9591, 0.7889], ["O", 0.282, 0.3096, 0.9497], ["O", 0.0426, 0.1572, 0.9328], ["O", 0.4494, 0.059, 0.556], ["Tm", 0.3828, 0.5949, 0.5518], ["O", 0.7984, 0.5251, 0.356], ["O", 0.0293, 0.861, 0.6212], ["O", 0.2497, 0.9246, 0.1066], ["Tm", 0.7422, 0.5769, 0.1824], ["Tm", 0.844, 0.5153, 0.7722], ["Si", 0.3346, 0.6376, 0.8673], ["N", 0.2983, 0.5581, 0.3627], ["O", 0.2059, 0.9947, 0.5593], ["Tm", 0.8642, 0.0218, 0.2862], ["O", 0.4096, 0.2586, 0.3982], ["O", 0.1899, 0.5907, 0.5903], ["Tm", 0.0052, 0.7716, 0.2925]]}, "run_times": ["r²SCAN and HSE06 on the channel's crystal in our DFT code (8 atoms): 8 s on 16 vCPUs (Intel Xeon).", "melt, quench and vibrations of the glass with PET-MAD, 6 runs (101 atoms): 1,904 to 4,899 s each on 4 vCPUs (AMD EPYC).", "r²SCAN relaxation of the glass in our DFT code, 6 runs (101 atoms): 427 to 853 s each on 16 vCPUs (Intel Xeon).", "levels of the glass in our DFT code, once with HSE06 and twice with dielectric-dependent PBE0, 6 runs (101 atoms): 303 to 418 s each on 16 vCPUs (Intel Xeon).", "melt and quench of the insulator on the channel with PET-MAD, 10 runs (278 atoms): 1,400 to 1,876 s each on 16 vCPUs (AMD EPYC).", "r²SCAN relaxation of the stack in our DFT code, 10 runs (374 atoms): 237 to 571 s each on 16 vCPUs (Intel Xeon)."]}